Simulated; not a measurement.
{"series": "Defects between the atoms in AlP, at a charge of +1, as scatterers of heat", "what_changes": "the guest", "about": "These values are gathered from the members' own records, and the series may have further members that aren't given here. A pair of members is compared in the methods that have both. The methods disagree on it if two put it in opposite orders, each by more than any stated margin, and it's otherwise too close to tell if one is within that margin. Signs are counted likewise. A percentage is null where the mean size is within the margin. Agreement between methods doesn't show that they're right.", "quantities": [{"quantity": "the thermal resistivity that 1e20 defects per cm³ add at 300 K, in m K/kW", "methods_and_checks": ["Each value is from VASP's force constants in that method, our T-matrix for one defect, and phono3py's Boltzmann equation, with our own sum over the three lowest branches. HSE06 and PBEsol take part of their force constants from r²SCAN, so the three aren't independent. Scattering by free carriers is left out, and for dopants that give them the measured added resistivity is typically four times r²SCAN's. For other impurities r²SCAN's is typically off by a factor of 1.6, either way. Both missed our pass mark of 1.5. Defects nearly always lower the conductivity, so the tally of signs says little here."], "members": [{"member": "H", "note": "It's rough in r²SCAN, for a reason that its own record gives.", "r²SCAN": 15.2}, {"member": "B", "note": "It's rough in PBEsol, for a reason that its own record gives. ", "r²SCAN": 11.2, "HSE06": 11.1, "PBEsol": 13.7}, {"member": "Fe", "r²SCAN": 13.6}, {"member": "Cu", "r²SCAN": 10.9, "HSE06": 11.4, "PBEsol": 12.8}], "agreement": {"all methods": {"on_each_member's_sign": {"agree": 2, "disagree": 0}, "on_each_pair's_order": {"agree": 0, "disagree": 1}}, "HSE06 against r²SCAN": {"on_each_member's_sign": {"agree": 2, "disagree": 0}, "on_each_pair's_order": {"agree": 0, "disagree": 1}, "mean_difference": 0.2, "mean_absolute_difference_as_percent_of_the_mean_size": 2.7, "mean_absolute_difference_in_changes_between_members_as_percent_of_their_mean_size": 200.0}, "PBEsol against r²SCAN": {"on_each_member's_sign": {"agree": 2, "disagree": 0}, "on_each_pair's_order": {"agree": 1, "disagree": 0}, "mean_difference": 2.2, "mean_absolute_difference_as_percent_of_the_mean_size": 19.9, "mean_absolute_difference_in_changes_between_members_as_percent_of_their_mean_size": 200.0}}}, {"quantity": "the fall in the conductivity, as a mean over directions, at 300 K with 1e20 defects per cm³, in per cent", "methods_and_checks": ["Each value is from VASP's force constants in that method, our T-matrix for one defect, and phono3py's Boltzmann equation, with our own sum over the three lowest branches. HSE06 and PBEsol take part of their force constants from r²SCAN, so the three aren't independent. Scattering by free carriers is left out, and for dopants that give them the measured added resistivity is typically four times r²SCAN's. For other impurities r²SCAN's is typically off by a factor of 1.6, either way. Both missed our pass mark of 1.5. Defects nearly always lower the conductivity, so the tally of signs says little here."], "members": [{"member": "H", "note": "It's rough in r²SCAN, for a reason that its own record gives.", "r²SCAN": 61.9}, {"member": "B", "note": "It's rough in PBEsol, for a reason that its own record gives. ", "r²SCAN": 54.6, "HSE06": 54.2, "PBEsol": 53.6}, {"member": "Fe", "r²SCAN": 59.4}, {"member": "Cu", "r²SCAN": 53.9, "HSE06": 55.0, "PBEsol": 51.9}], "agreement": {"margin": 1.0, "all methods": {"on_each_member's_sign": {"agree": 2, "disagree": 0}, "on_each_pair's_order": {"agree": 0, "disagree": 0, "too_close_to_tell": 1}}, "HSE06 against r²SCAN": {"on_each_member's_sign": {"agree": 2, "disagree": 0}, "on_each_pair's_order": {"agree": 0, "disagree": 0, "too_close_to_tell": 1}, "mean_difference": 0.35, "mean_absolute_difference_as_percent_of_the_mean_size": 1.4, "mean_absolute_difference_in_changes_between_members_as_percent_of_their_mean_size": null}, "PBEsol against r²SCAN": {"on_each_member's_sign": {"agree": 2, "disagree": 0}, "on_each_pair's_order": {"agree": 0, "disagree": 0, "too_close_to_tell": 1}, "mean_difference": -1.5, "mean_absolute_difference_as_percent_of_the_mean_size": 2.8, "mean_absolute_difference_in_changes_between_members_as_percent_of_their_mean_size": null}}}]}